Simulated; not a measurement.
{"formula": "CoCl2", "space_group": "R-3m", "property": "magnetic ground state among collinear orders", "method": {"name": "r²SCAN+U+rVV10 (U = 2.3 eV on Co)", "program": "dft", "known_error": "On oxides and halides with a U in our tests, it told rightly whether a magnet has a net moment or is an antiferromagnet in 158 of 184, missed measured ordered moments by 0.3 μB on average, and gave an order to 10 of 11 that really have none. Its competing phases and elements may have used one too. Put on one zero, their energies agreed within 0.13 meV per atom in nine of ten, but about one magnetic run in fifty ended in another state."}, "notes": ["The moments are spins alone, and a site's is that within a sphere whose radius is about 0.4 of its atom's shortest bond.", "In our tests on five chlorides and bromides, the gap in r²SCAN with a U was up to 1.5 eV too narrow."], "caution": "Some of these results are doubtful; see the notes after them.", "structure": {"cell": {"a": 3.555, "c": 17.174}, "sites": [["Co", "3a", 0, 0, 0], ["Cl", "6c", 0, 0, 0.2559]], "relaxed_in": "r²SCAN+U+rVV10 (U = 2.3 eV on Co)", "starting_structure": "a measured one from the Crystallography Open Database"}, "values": {"magnetic_order": "antiferromagnetic", "kind_of_order_is_decided_in_this_method": true, "net_moment_μB_per_formula_unit": 0.0, "site_moments_μB": {"Co": [2.67, -2.67], "Cl": [0.11, -0.11]}, "list_of_orders": [{"order": "the ground state's order (spins opposed in none of the Co–Co pairs at 3.56 Å and all at 6.09 Å)", "energy_meV_per_magnetic_atom": -1.0}, {"order": "parallel spins", "energy_meV_per_magnetic_atom": 0}, {"order": "spins opposed in 1/3 of the Co–Co pairs at 3.56 Å and 2/3 at 6.09 Å", "energy_meV_per_magnetic_atom": 1.4}, {"order": "spins opposed in 1/3 of the Co–Co pairs at 3.56 Å and 5/6 at 6.09 Å", "energy_meV_per_magnetic_atom": 1.6}]}, "measured": ["The measured magnetic order is antiferromagnetic, with ferromagnetic layers stacked antiferromagnetically along c, at low temperature (quoted by Hutchings, Journal of Physics C Solid State Physics, 1973).", "The measured ordered moment of its Co atoms is 3 μB, by neutron diffraction (quoted by McGuire, arXiv:1704.08225, 2017).", "A real order can be non-collinear, or repeat over a longer distance than any of the few arrangements that are calculated.", "An ordered moment that is measured by neutrons includes the orbital part, and in an antiferromagnet is lowered by zero-point fluctuations of the spins, while a calculated one is the spin within a sphere."], "ground_state": {"method": "r²SCAN+U+rVV10", "program": "dft", "energy_above_hull_meV_per_atom": 0}, "notes_on_the_results": {"notes": ["By their coarse meshes of k-points, the list's energies can be several meV off.", "Spins are parallel out to 3.55 Å, and opposed in all of the Co–Co pairs at 6.08 Å and in none at 6.16 Å. The spins form alternating (001) layers, 5.7 Å apart.", "This is the lowest state found from nine collinear starts. The list's distances and energies, per Co, are from rougher runs with fewer k-points, on the structure relaxed from parallel spins. With the two compared states relaxed and with the full k-points, this state lies 1.0 meV per Co below parallel spins. The list leaves out further states, from +4.7 up.", "The electrons with a U may settle in several states, and this is the lowest that a search found in this cell."]}}